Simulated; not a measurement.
{"material": "amorphous Lu₀.₇Al₀.₃O₁.₅ on 4H-SiC", "family": "amorphous insulators on GaN and silicon carbide", "design": {"channel": "4H-SiC", "host": "Lu", "guest": "Al", "share": 0.3, "nitrogen": 0}, "what": "one cell of amorphous Lu₀.₇Al₀.₃O₁.₅", "formula": "Al12Lu28O60", "method": "Quenched from the melt with the learned potential PET-MAD, which also gave the vibrations, and relaxed with its cell in r²SCAN (our DFT code). The gap with vibrations is from one snapshot, so its difference from the gap at rest is noisy. A gap is at Γ. It passes over one filled level for every 20 anions, and up to as many empty ones that are spread over fewer than ten atoms. The optical permittivity is from r²SCAN in VASP.", "check_against_measurements": {"summary": "Barriers for holes were compared with 18 photoemission values from three groups, mostly of simple oxides on GaN. A change of insulator within one group's values was 0.63 eV off, against 1.03 eV for predicting no change, but among the metal oxides alone it was hardly better than predicting no change. Barriers for electrons failed the same check (1.6 eV off, no better than no change), and oxynitrides, the interface's own dipole and the other properties are unchecked.", "properties": {"barrier for holes": {"bar": "missed, with an error in a change of 0.63 eV, where 0.5 was allowed and predicting no change gives 1.03", "least_change_taken_as_resolved": "0.65 eV"}}, "failed": {"barrier for electrons": "an error in a change of 1.63 eV, against a bar of 0.50 and 1.60 for predicting no change"}}, "known_limit": "Against 12 measured cases on GaN and SiC, ten of this method's conduction edges were within about 0.8 eV, as often high as low. MgO's was about 3 eV too low, and that of an oxide of Al and Ti 1.5 eV too high. So a change in the barrier for electrons between insulators was no better than predicting none.", "caveats": ["By our own rule, a cell is partly crystallised if its cations' strongest Bragg peak is over half a perfect crystal's. Glassy ones have 0.15 to 0.4 of it, and some lie between.", "The hybrid's gaps of these glasses can miss those of real films by about 2 eV either way. Silica's is 9.9 eV against a measured 8.9 (Afanas'ev and Stesmans, 2000), and MgO's barriers on GaN are 2.3 eV for holes and 0.1 for electrons, against a measured 1.2 and 2.8 (Supardan and colleagues, 2019)."], "quench_ps": 14.4, "partly_crystallised": false, "density_g_cm3": 7.428, "optical_permittivity_zz": 3.282, "gap_ev": {"r2scan": 3.79, "hse06": 4.924, "dielectric_dependent_pbe0": 6.171, "dielectric_dependent_pbe0_with_vibrations": 6.048}, "cations": {"Al": {"anions_around": 4.0, "median_bond_angstrom": 1.773}, "Lu": {"anions_around": 6.179, "median_bond_angstrom": 2.229}}, "largest_force_left_ev_angstrom": 0.017, "structure_from_learned_potential": {"lattice_angstrom": [[11.144, 0.0, 0.0], [0.0, 11.144, 0.0], [0.0, 0.0, 11.144]], "sites_fractional": [["O", 0.7662, 0.8485, 0.1824], ["Al", 0.0203, 0.6749, 0.984], ["Lu", 0.5511, 0.0816, 0.1552], ["Al", 0.2898, 0.4131, 0.2393], ["O", 0.3648, 0.5451, 0.5056], ["O", 0.2721, 0.3467, 0.7312], ["O", 0.1667, 0.8671, 0.1547], ["Al", 0.9715, 0.5248, 0.7367], ["Al", 0.463, 0.5486, 0.7529], ["Lu", 0.5062, 0.4681, 0.1059], ["O", 0.5702, 0.8808, 0.0237], ["O", 0.7085, 0.352, 0.3897], ["Lu", 0.2903, 0.9698, 0.2725], ["Lu", 0.207, 0.7495, 0.7633], ["O", 0.0873, 0.6097, 0.665], ["O", 0.855, 0.5636, 0.6339], ["O", 0.8917, 0.5591, 0.3654], ["O", 0.9315, 0.6072, 0.8674], ["Lu", 0.3269, 0.9874, 0.9217], ["O", 0.4393, 0.417, 0.2813], ["Lu", 0.7312, 0.9115, 0.5387], ["Al", 0.0622, 0.9426, 0.067], ["O", 0.0585, 0.8521, 0.6465], ["O", 0.3239, 0.7981, 0.9171], ["O", 0.3419, 0.794, 0.315], ["Lu", 0.8709, 0.4219, 0.4957], ["O", 0.7592, 0.8874, 0.8904], ["Lu", 0.7544, 0.1649, 0.4431], ["O", 0.9655, 0.1273, 0.8462], ["Lu", 0.4307, 0.2419, 0.7104], ["O", 0.9267, 0.2368, 0.4736], ["O", 0.8083, 0.7709, 0.4358], ["Lu", 0.2666, 0.7006, 0.1568], ["O", 0.534, 0.4361, 0.6662], ["O", 0.3231, 0.3994, 0.0798], ["O", 0.1971, 0.9937, 0.7861], ["O", 0.3079, 0.5826, 0.7473], ["Lu", 0.9279, 0.9349, 0.7803], ["O", 0.9518, 0.6029, 0.1078], ["O", 0.5505, 0.6791, 0.7625], ["O", 0.9405, 0.0244, 0.1334], ["Lu", 0.2126, 0.4762, 0.595], ["Lu", 0.9683, 0.2024, 0.0292], ["O", 0.0851, 0.4184, 0.4511], ["Lu", 0.1897, 0.9847, 0.5898], ["O", 0.206, 0.2795, 0.2552], ["Al", 0.4711, 0.1149, 0.4754], ["O", 0.9371, 0.3266, 0.1909], ["O", 0.5879, 0.6165, 0.3964], ["Al", 0.7221, 0.8212, 0.0352], ["O", 0.4417, 0.647, 0.1169], ["O", 0.7026, 0.6748, 0.9822], ["Lu", 0.4369, 0.7173, 0.4598], ["O", 0.597, 0.2645, 0.8155], ["O", 0.6148, 0.0779, 0.5248], ["O", 0.0108, 0.3764, 0.7272], ["O", 0.726, 0.122, 0.2373], ["O", 0.3855, 0.0556, 0.6009], ["O", 0.6501, 0.0903, 0.9778], ["Lu", 0.9448, 0.719, 0.5526], ["O", 0.8251, 0.8014, 0.6754], ["O", 0.1801, 0.0416, 0.4043], ["O", 0.1235, 0.3099, 0.9651], ["O", 0.4996, 0.9602, 0.7969], ["O", 0.5493, 0.8444, 0.5547], ["Lu", 0.739, 0.6694, 0.7802], ["Lu", 0.7455, 0.3179, 0.2052], ["Lu", 0.2565, 0.4617, 0.9074], ["Lu", 0.1554, 0.1922, 0.8061], ["O", 0.7631, 0.3139, 0.6268], ["Al", 0.4504, 0.9157, 0.6512], ["Lu", 0.8105, 0.5075, 0.0028], ["O", 0.0125, 0.8338, 0.9563], ["Al", 0.6686, 0.3782, 0.7314], ["O", 0.8352, 0.0405, 0.6483], ["Al", 0.6212, 0.9665, 0.8935], ["O", 0.4436, 0.2651, 0.5139], ["O", 0.4565, 0.0658, 0.3271], ["Al", 0.8265, 0.9895, 0.2393], ["Lu", 0.7433, 0.6625, 0.3005], ["O", 0.5724, 0.2744, 0.0944], ["Lu", 0.9199, 0.2077, 0.673], ["O", 0.1392, 0.0739, 0.0168], ["O", 0.4562, 0.5087, 0.9098], ["O", 0.204, 0.5448, 0.2451], ["O", 0.1115, 0.1627, 0.6154], ["O", 0.3205, 0.8242, 0.626], ["O", 0.7953, 0.3028, 0.9988], ["Lu", 0.1062, 0.221, 0.4217], ["O", 0.6976, 0.4986, 0.1581], ["O", 0.3386, 0.1809, 0.8842], ["O", 0.8384, 0.9993, 0.3938], ["Lu", 0.4878, 0.7141, 0.9491], ["Lu", 0.5204, 0.4357, 0.4514], ["Al", 0.6536, 0.2427, 0.9587], ["O", 0.3681, 0.053, 0.1046], ["Lu", 0.2629, 0.2157, 0.0722], ["O", 0.7275, 0.4807, 0.8307], ["O", 0.1668, 0.6218, 0.9687], ["Lu", 0.0235, 0.4853, 0.2533]]}, "structure_after_r2scan": {"lattice_angstrom": [[11.158, 0.055, 0.133], [0.055, 11.231, -0.248], [0.133, -0.248, 11.037]], "sites_fractional": [["O", 0.7622, 0.8551, 0.1815], ["Al", 0.0168, 0.6772, 0.9917], ["Lu", 0.5542, 0.0794, 0.1485], ["Al", 0.2888, 0.4175, 0.245], ["O", 0.3669, 0.5468, 0.5101], ["O", 0.2718, 0.3467, 0.7322], ["O", 0.1656, 0.8689, 0.1562], ["Al", 0.9722, 0.5265, 0.738], ["Al", 0.4608, 0.5495, 0.7529], ["Lu", 0.5047, 0.4706, 0.1043], ["O", 0.5679, 0.8877, 0.024], ["O", 0.7088, 0.3558, 0.3922], ["Lu", 0.2971, 0.9678, 0.2682], ["Lu", 0.2077, 0.7557, 0.7599], ["O", 0.0884, 0.6107, 0.6701], ["O", 0.8576, 0.5629, 0.6356], ["O", 0.894, 0.5563, 0.3713], ["O", 0.9305, 0.609, 0.873], ["Lu", 0.3271, 0.9874, 0.9184], ["O", 0.4384, 0.4213, 0.2816], ["Lu", 0.7352, 0.9142, 0.5368], ["Al", 0.0652, 0.9441, 0.0676], ["O", 0.0599, 0.8489, 0.6385], ["O", 0.3209, 0.7994, 0.9165], ["O", 0.3349, 0.7949, 0.3216], ["Lu", 0.8778, 0.418, 0.4976], ["O", 0.7587, 0.8761, 0.8883], ["Lu", 0.7485, 0.1719, 0.4466], ["O", 0.97, 0.1254, 0.8444], ["Lu", 0.4328, 0.2419, 0.7092], ["O", 0.9286, 0.2301, 0.4709], ["O", 0.819, 0.7741, 0.4276], ["Lu", 0.2584, 0.6979, 0.1633], ["O", 0.5343, 0.4335, 0.6649], ["O", 0.3206, 0.4029, 0.0821], ["O", 0.1984, 0.9881, 0.7819], ["O", 0.3054, 0.5838, 0.7524], ["Lu", 0.9289, 0.9329, 0.7776], ["O", 0.9422, 0.6078, 0.1153], ["O", 0.5499, 0.6774, 0.764], ["O", 0.9401, 0.0272, 0.1322], ["Lu", 0.2152, 0.4754, 0.5991], ["Lu", 0.9693, 0.2013, 0.0292], ["O", 0.0841, 0.4161, 0.4592], ["Lu", 0.1911, 0.9796, 0.5829], ["O", 0.2061, 0.2851, 0.2575], ["Al", 0.4728, 0.1115, 0.4737], ["O", 0.9329, 0.3288, 0.1886], ["O", 0.5924, 0.6141, 0.3973], ["Al", 0.7173, 0.8213, 0.036], ["O", 0.4352, 0.649, 0.1202], ["O", 0.6952, 0.6743, 0.9865], ["Lu", 0.4361, 0.7162, 0.4583], ["O", 0.5965, 0.2676, 0.8148], ["O", 0.6133, 0.0813, 0.5327], ["O", 0.007, 0.3774, 0.7277], ["O", 0.7238, 0.1261, 0.2356], ["O", 0.3843, 0.0543, 0.5987], ["O", 0.6575, 0.0889, 0.9682], ["Lu", 0.9455, 0.712, 0.5461], ["O", 0.825, 0.7996, 0.6709], ["O", 0.1866, 0.0436, 0.4011], ["O", 0.1235, 0.3084, 0.9681], ["O", 0.5008, 0.9573, 0.7947], ["O", 0.5532, 0.8456, 0.5463], ["Lu", 0.739, 0.6723, 0.7807], ["Lu", 0.7418, 0.3191, 0.204], ["Lu", 0.2544, 0.4627, 0.9113], ["Lu", 0.1586, 0.1894, 0.8041], ["O", 0.7645, 0.3098, 0.6252], ["Al", 0.4526, 0.9178, 0.6465], ["Lu", 0.8077, 0.5065, 0.0001], ["O", 0.0169, 0.8325, 0.9558], ["Al", 0.6672, 0.3784, 0.7314], ["O", 0.833, 0.0386, 0.6569], ["Al", 0.6233, 0.9617, 0.8884], ["O", 0.4428, 0.2632, 0.5082], ["O", 0.4647, 0.0558, 0.3244], ["Al", 0.8236, 0.994, 0.2375], ["Lu", 0.7482, 0.6588, 0.2984], ["O", 0.572, 0.2738, 0.0925], ["Lu", 0.9206, 0.2049, 0.6746], ["O", 0.1418, 0.0734, 0.0185], ["O", 0.4534, 0.5098, 0.9096], ["O", 0.2004, 0.5476, 0.2573], ["O", 0.1118, 0.1583, 0.6148], ["O", 0.3257, 0.8227, 0.6217], ["O", 0.7955, 0.3029, 0.9932], ["Lu", 0.1101, 0.2205, 0.4248], ["O", 0.694, 0.4981, 0.1583], ["O", 0.3406, 0.1787, 0.8788], ["O", 0.8307, 0.0048, 0.3929], ["Lu", 0.4835, 0.7157, 0.9535], ["Lu", 0.5229, 0.4354, 0.451], ["Al", 0.6557, 0.24, 0.9545], ["O", 0.3697, 0.0579, 0.1024], ["Lu", 0.2646, 0.2183, 0.0721], ["O", 0.7272, 0.4841, 0.8283], ["O", 0.1624, 0.6181, 0.989], ["Lu", 0.0214, 0.4851, 0.2476]]}, "run_times": ["r²SCAN and HSE06 on the channel's crystal in our DFT code (8 atoms): 8 s on 16 vCPUs (Intel Xeon).", "melt, quench and vibrations of the glass with PET-MAD, 6 runs (100 atoms): 756 to 827 s each on 4 vCPUs (Intel Xeon).", "r²SCAN relaxation of the glass in our DFT code, 6 runs (100 atoms): 204 to 992 s each on 16 vCPUs (AMD EPYC, Intel Xeon).", "levels of the glass in our DFT code, once with HSE06 and twice with dielectric-dependent PBE0, 6 runs (100 atoms): 397 to 577 s each on 16 vCPUs (AMD EPYC).", "melt and quench of the insulator on the channel with PET-MAD, 10 runs (280 atoms): 597 to 1,494 s each on 16 vCPUs (AMD EPYC, Intel Xeon).", "r²SCAN relaxation of the stack in our DFT code, 10 runs (376 atoms): 216 to 457 s each on 16 vCPUs (AMD EPYC, Intel Xeon)."]}